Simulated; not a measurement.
{"material": "AlN with Gd on 8.33% of the cation sites, as a (0001) film at +2% biaxial strain", "series": ["AlN with 4 X on cation sites, in a cell of 48 formula units, as a film at +2% strain: the element X changes", "AlN with 4 Gd on cation sites, in a cell of 48 formula units, as a film: the strain changes", "AlN with n Gd on cation sites, in a cell of 48 formula units, as a film at +2% strain: the number n changes"], "method": "Plane-wave PAW DFT in our DFT code, with static nuclei, in a neutral periodic cell of 48 formula units, Al44Gd4N48. Structures were searched with the learned potential PET-MAD, which also proposed the steps, and relaxed on r²SCAN+rVV10's forces at the k-point (¼, ¼, ¼). Values in r²SCAN, PBEsol and LDA are each relaxed again in that functional, on its own lattice, and HSE06's are single points on the r²SCAN+rVV10 structures. Energies, gaps and charges are taken on four k-points that include Γ, after a search for lower electronic states, which also tries spin in the main method, and in the others if the gap is narrow. A gap is between the last filled and the first empty level there, a defect's included. The smooth cutoff is centred at 570 eV, or 510 eV in HSE06. The film is a bulk cell with no surfaces, whose plane is held at this strain from the same composition's stress-free wurtzite phase (positive is tensile). Its height is free. The cations are in one fixed quasi-random arrangement. The 4f shell of Gd is held in the core. Coordinations are Hoppe's effective ones, with their weighted bond lengths. The layered structure is the wurtzite's own cell, relaxed with each column's mean buckling held at zero, so it needn't be a minimum. Two cells' levels are lined up by the mean electrostatic potential at their N atoms. There is no vibrational, surface or interface energy.", "known_errors": ["The checks against measurements give mean differences, for r²SCAN+rVV10 unless another method is named. Our marks were set beforehand. A value's is in brackets, and changes between compositions or stresses have to be within 50% of their size, with 80% going the right way.", "The lattice constant a, against AlScN and GaScN films: 0.8% off on 13 values (mark 1%); the changes are 31% off; 9 of 9 go the right way. This met our marks.", "The ratio c/a, against AlScN, AlBN, GaScN and ZnMgO films: 0.9% off on 20 values (mark 1.5%); the changes are 33% off; 12 of 12 go the right way. This met our marks.", "The HSE06 gap, against AlScN, AlBN, AlYN and ZnMgO films: 12% off on 13 values (mark 10%); the changes are 39% off; 7 of 8 go the right way. This missed our marks.", "The dopant's share past which rock salt is lower than wurtzite, against where it first appears in films: 33% off on 4 values (mark 25%). This missed our marks. It's 49% against 35 to 40% in AlScN, 37% against 58% in ZnMgO, and 19% against 30% in AlCrN.", "Other dopants weren't checked, nor the effects of vacancies or strain.", "VASP's r²SCAN+rVV10 differs by 1% on 7 energies (of 339 meV per formula unit on average).", "In undoped crystals, on 33 energies (of 350 meV per formula unit on average), the differences from the RPA are 3% for r²SCAN+rVV10, 5% for r²SCAN, 9% for PBEsol, 6% for LDA and 4% for HSE06.", "A doped cell's stress-free phases are searched twice, the second time harder. So a lower form may remain.", "Another quasi-random arrangement of the dopants changed 36 energies between phases by 5% on average, and 27 meV per formula unit at most."], "energy_over_the_wurtzite_phase_meV_per_formula_unit": {"layered hexagonal (held flat)": {"r²SCAN+rVV10": 288.1, "r²SCAN": 294.7, "PBEsol": 249.6, "LDA": 252.9, "HSE06": 286.3, "methods_agree_on_the_sign": "yes"}}, "lowest_of_these": {"r²SCAN+rVV10": "wurtzite", "r²SCAN": "wurtzite", "PBEsol": "wurtzite", "LDA": "wurtzite", "HSE06": "wurtzite"}, "changes": {"from": "AlN with Gd on 8.33% of the cation sites, as a (0001) film at 0% biaxial strain", "the layered hexagonal (held flat) phase's energy over the wurtzite phase's, in meV per formula unit": {"r²SCAN+rVV10": -136.7, "r²SCAN": -133.6, "PBEsol": -134.1, "LDA": -140.1, "HSE06": -134.2, "methods_agree_on_the_sign": "yes"}, "the wurtzite phase's gap, in eV": {"r²SCAN+rVV10": -0.14, "r²SCAN": -0.15, "PBEsol": -0.13, "LDA": -0.11, "HSE06": -0.14, "methods_agree_on_the_sign": "yes"}, "the wurtzite phase's last filled and first empty levels, in eV": {"HSE06": [0.0, -0.15]}}, "phases": {"wurtzite": {"search": "PET-MAD relaxed 17 starts, of which 17 kept this phase, and r²SCAN+rVV10 refined 1.", "r²SCAN+rVV10": {"a_A": 3.232, "c_A": 4.964, "c_over_a": 1.536, "mean_u": 0.3903, "least_and_most_buckling_of_a_column_A": [0.35, 0.61], "volume_per_cation_site_A3": 22.46, "by_element": {"Al": {"coordination": 4.0, "bond_A": 1.918, "bader_charge_e": 2.49}, "Gd": {"coordination": 4.2, "bond_A": 2.246, "bader_charge_e": 1.89}, "N": {"coordination": 3.8, "bond_A": 1.925, "bader_charge_e": -2.44}}, "mean_stress_in_the_plane_GPa": 7.7}, "r²SCAN": {"a_A": 3.236, "c_A": 4.973}, "PBEsol": {"a_A": 3.24, "c_A": 4.962}, "LDA": {"a_A": 3.214, "c_A": 4.921}, "gap_eV": {"r²SCAN+rVV10": 3.93, "r²SCAN": 3.94, "PBEsol": 3.26, "LDA": 3.5, "HSE06": 4.68}}, "layered hexagonal (held flat)": {"r²SCAN+rVV10": {"a_A": 3.232, "c_A": 4.441, "c_over_a": 1.374, "mean_u": 0.5, "least_and_most_buckling_of_a_column_A": [0.0, 0.0], "volume_per_cation_site_A3": 20.09, "by_element": {"Al": {"coordination": 3.8, "bond_A": 1.877, "bader_charge_e": 2.52}, "Gd": {"coordination": 4.6, "bond_A": 2.197, "bader_charge_e": 1.84}, "N": {"coordination": 3.6, "bond_A": 1.882, "bader_charge_e": -2.46}}, "mean_stress_in_the_plane_GPa": -17.4}, "r²SCAN": {"a_A": 3.236, "c_A": 4.457}, "PBEsol": {"a_A": 3.24, "c_A": 4.431}, "LDA": {"a_A": 3.214, "c_A": 4.384}, "gap_eV": {"r²SCAN+rVV10": 2.88, "r²SCAN": 2.92, "PBEsol": 2.44, "LDA": 2.39, "HSE06": 3.6}, "last_filled_and_first_empty_levels'_shifts_from_the_wurtzite_phase_eV": {"HSE06": [1.17, 0.09]}}}, "r²SCAN+rVV10_structure_of_the_wurtzite_phase": {"cell_A": [[9.696, 0.0, 0.0], [0.0, 11.196, 0.0], [0.0, 0.0, 9.929]], "fractional_positions": {"Al": "0.9985 0.0030 0.0003; 0.1643 0.2505 0.9989; 0.0013 0.1665 0.2511; 0.1544 0.4138 0.2452; 0.9927 0.9991 0.5014; 0.1589 0.2527 0.5005; 0.9996 0.1671 0.7496; 0.1606 0.4193 0.7560; 0.9977 0.5010 0.0003; 0.1636 0.7495 0.0010; 0.0036 0.6680 0.2510; 0.1563 0.9156 0.2444; 0.9920 0.4974 0.5019; 0.1573 0.7552 0.5013; 0.0010 0.6655 0.7502; 0.1617 0.9164 0.7586; 0.3319 0.0005 0.0029; 0.5010 0.2458 0.0072; 0.3290 0.1741 0.2461; 0.5099 0.4053 0.2483; 0.5077 0.2428 0.4942; 0.3309 0.1595 0.7560; 0.3308 0.5020 0.0107; 0.4940 0.7539 0.9933; 0.3275 0.6830 0.2476; 0.5033 0.9205 0.2439; 0.5071 0.7547 0.5087; 0.3253 0.6722 0.7543; 0.5010 0.9177 0.7573; 0.6696 0.0005 0.9995; 0.8346 0.2485 0.0002; 0.6715 0.1623 0.2499; 0.8371 0.4089 0.2515; 0.6760 0.9960 0.5001; 0.8336 0.2479 0.5000; 0.6687 0.1576 0.7491; 0.8401 0.4154 0.7523; 0.6704 0.4934 0.0022; 0.8418 0.7547 0.9964; 0.8403 0.9213 0.2502; 0.6810 0.4988 0.5055; 0.8360 0.7508 0.5075; 0.6735 0.6701 0.7528; 0.8364 0.9175 0.7516", "Gd": "0.3326 0.9991 0.4880; 0.4991 0.4108 0.7444; 0.3286 0.5040 0.4754; 0.6664 0.6695 0.2409", "N": "0.9995 0.0062 0.1906; 0.1627 0.2510 0.1890; 0.9984 0.1630 0.4453; 0.1347 0.4063 0.4331; 0.0003 0.0017 0.6953; 0.1676 0.2510 0.6964; 0.9999 0.1673 0.9415; 0.1653 0.4176 0.9503; 0.9948 0.5025 0.1913; 0.1621 0.7506 0.1907; 0.9978 0.6626 0.4459; 0.1364 0.9089 0.4332; 0.9996 0.4992 0.6953; 0.1618 0.7548 0.6953; 0.0012 0.6653 0.9413; 0.1636 0.9166 0.9513; 0.3296 0.0039 0.2034; 0.5026 0.2416 0.1967; 0.3299 0.1952 0.4340; 0.5297 0.4055 0.4473; 0.3289 0.9942 0.7161; 0.4990 0.2173 0.6835; 0.3327 0.1679 0.9490; 0.4965 0.4148 0.9698; 0.3325 0.5028 0.2107; 0.4765 0.7656 0.1791; 0.3334 0.7028 0.4385; 0.5297 0.9071 0.4333; 0.3090 0.5132 0.7015; 0.4993 0.7508 0.7034; 0.3295 0.6672 0.9465; 0.5014 0.9209 0.9474; 0.6715 0.9992 0.1903; 0.8368 0.2456 0.1935; 0.6728 0.1596 0.4417; 0.8349 0.4126 0.4437; 0.6700 0.9938 0.6944; 0.8318 0.2487 0.6936; 0.6672 0.1668 0.9431; 0.8358 0.4135 0.9435; 0.6728 0.4760 0.1895; 0.8593 0.7643 0.1855; 0.6694 0.6650 0.4678; 0.8351 0.9139 0.4441; 0.6914 0.5097 0.6960; 0.8385 0.7536 0.6999; 0.6684 0.6668 0.9534; 0.8349 0.9196 0.9421"}}, "run_times": ["one phase's search with PET-MAD, and its r²SCAN+rVV10 relaxations in our DFT code (96 atoms): 149 s on 4 vCPUs (AMD EPYC).", "one phase's search with PET-MAD, and its r²SCAN+rVV10 relaxations in our DFT code (96 atoms): 120 s on 8 vCPUs (AMD EPYC).", "one phase's r²SCAN+rVV10 relaxations in our DFT code as a clamped film, with starts and steps from PET-MAD (96 atoms): 107 s on 8 vCPUs (AMD EPYC).", "one route's r²SCAN+rVV10 relaxations and elastic bands in our DFT code, with starts and steps from PET-MAD (96 atoms): 493 s on 8 vCPUs (AMD EPYC).", "r²SCAN+rVV10 single points in our DFT code, with a search for lower electronic states and Bader charges (96 atoms): 276 s on 8 vCPUs (AMD EPYC).", "the phases, bands and saddle relaxed again in r²SCAN, in our DFT code, with steps from PET-MAD (96 atoms): 397 s on 8 vCPUs (AMD EPYC).", "r²SCAN single points in our DFT code, with a search for lower electronic states (96 atoms): 452 s on 8 vCPUs (Intel Xeon).", "the phases, bands and saddle relaxed again in PBEsol, in our DFT code, with steps from PET-MAD (96 atoms): 283 s on 8 vCPUs (AMD EPYC).", "PBEsol single points in our DFT code, with a search for lower electronic states (96 atoms): 225 s on 8 vCPUs (Intel Xeon).", "the phases, bands and saddle relaxed again in LDA, in our DFT code, with steps from PET-MAD (96 atoms): 255 s on 8 vCPUs (AMD EPYC).", "LDA single points in our DFT code, with a search for lower electronic states (96 atoms): 157 s on 8 vCPUs (AMD EPYC).", "HSE06 single points in our DFT code, with a search for lower electronic states (96 atoms): 806 s on 16 vCPUs (Intel Xeon)."]}